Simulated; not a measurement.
{"material": "amorphous SiO₂/largely crystalline HfO₂ with an oxide layer of 50% B and 50% Ce", "family": "dipole layers between amorphous silica and largely crystalline hafnia", "design": {"dopant": "B", "codopant": "Ce", "share": 50}, "added_cations_1e14_per_cm2": {"B": 3.63, "Ce": 3.63}, "method": "Learned potentials made this structure. NEP89 quenched the two films, and PET-MAD relaxed them, and then, with every mass set to 25 u, melted the middle of the stack at 5000 K, held it at 3200 K for 4.5 ps, cooled it to 1400 K in 9 ps and then to 100 K, and relaxed it. r²SCAN at 500 eV (PAW, Γ point, dipole correction) then relaxed it for up to 12 steps, towards 0.12 eV/Å. Atoms tagged 0 stayed where the potentials put them, and those tagged 2 moved as one body. The undoped stacks' and crystalline oxides' values were calculated beforehand in the DFT code, with the same PAW files. A threshold shift is the vacuum step of a blank, which is the same stack with a layer of HfO₂, less this stack's.", "check_against_measurements": "This method missed its check: for six elements, differences between mean shifts were 0.32 V off, where 0.25 was allowed and predicting no change gives 0.44. That supports a large change's direction, and not its size. The other quantities are unchecked. No measured shift was compared for B. No measured shift was compared for Ce.", "limits": "There is no silicon channel, gate metal or fixed charge, and the layer was put at the interface by hand. The potentials have no explicit long-range electrostatics. PET-MAD's energies favour large dipoles more than r²SCAN's do, so it probably exaggerates differences between layers. The slab's free faces can set its gap. The melt's height is fixed by an assumed volume for each oxide, which the added thickness mostly repeats.", "note": "This is one small glass. Its step scatters from glass to glass by 0.6 to 1.2 V, depending on the layer, so only the mean of many is a prediction. A state's shares are as the DFT code divides it among the atoms, and another division would give other shares.", "zero_of_the_shifts": "The blank only adds HfO₂ to HfO₂, which should shift nothing, yet its vacuum step lies 0.26 ± 0.05 V from that of the stack with no layer, for an unknown cause. So the zero of these shifts is unsure by about that much, and those from the blank were mostly more negative than the measured ones.", "threshold_shift_of_all_cells_V": {"mean": -0.518, "standard_error": 0.064, "cells": 124, "mean_from_the_stack_with_no_layer": -0.257}, "r2SCAN": {"vacuum_step_hafnia_less_silica_eV": -1.26, "slab_gap_eV": 0.804, "highest_filled_state_shares": {"Si": 0.0, "O": 0.95, "Hf": 0.05, "B": 0.0, "Ce": 0.0}, "lowest_empty_state_shares": {"Si": 0.0, "O": 0.03, "Hf": 0.0, "B": 0.0, "Ce": 0.96}, "threshold_shift_V": -0.345, "largest_force_left_eV_per_angstrom": 0.05, "dopants": {"B": {"effective_coordination_number": 2.98, "oxygen_bond_angstrom": 1.37, "share_of_its_oxygens_on_Si": 0.25, "share_of_its_oxygens_on_Hf": 0.67}, "Ce": {"effective_coordination_number": 4.2, "oxygen_bond_angstrom": 2.195, "share_of_its_oxygens_on_Si": 0.55, "share_of_its_oxygens_on_Hf": 0.55}}, "Si_O_Si_bridges": 40, "oxygens_on_one_Si": 16, "O_O_bonds": 0}, "structure_from_the_learned_potentials": {"cell_angstrom": [10.5, 10.5, 29.0], "elements": "Si Si O O Si O O Si O Si Si Si O O O O Si Si O O O O Si O O O O O Si O Si O O O O O Si O Si O Si O O O O O O O O O Si O Si Si Si Si O Si O O O O O Si Si O O O O O O Si O Hf O Hf O O O O O O O O O Hf O Hf Hf O O O O O O Hf Hf O Hf Hf O O O O O O Hf Hf O Hf Hf Hf O O Hf O Hf O O Hf O Hf O O Hf Hf O Hf O O O O O O Hf O O O O Hf O Hf O O B O O O O B O O O Ce O B Ce O Ce O O B O O O Ce", "tags": "0110000100011010001011010101101001010110101110000001011100011110110101012221211111212112122112121111211222211121222122222222121122211122112211111111111111111111111111", "positions_angstrom": [[4.136, 7.156, 6.253], [7.554, 0.416, 11.345], [7.352, 1.735, 10.377], [8.192, 3.64, 8.572], [0.783, 10.255, 5.905], [3.46, 0.611, 8.937], [5.888, 6.121, 8.472], [3.497, 2.805, 14.81], [10.328, 5.417, 7.85], [1.398, 2.364, 6.399], [1.23, 7.497, 5.824], [9.21, 4.297, 15.494], [6.288, 0.144, 12.3], [1.045, 3.868, 5.975], [3.336, 2.616, 10.464], [9.166, 0.664, 8.77], [3.33, 0.616, 7.33], [4.938, 7.411, 8.869], [4.6, 3.766, 15.532], [4.761, 0.127, 6.791], [9.754, 1.319, 14.751], [2.537, 3.679, 13.806], [5.347, 4.935, 7.45], [3.226, 0.081, 11.492], [4.253, 4.158, 8.359], [6.509, 8.148, 16.806], [7.31, 9.97, 7.006], [0.998, 6.491, 9.994], [9.066, 8.397, 10.442], [4.71, 5.647, 6.134], [8.313, 3.026, 10.064], [0.608, 2.029, 7.78], [0.932, 1.259, 5.27], [1.184, 0.93, 10.085], [3.703, 7.352, 7.812], [3.074, 5.142, 10.555], [5.804, 9.42, 7.074], [5.478, 4.262, 10.743], [1.03, 3.816, 13.245], [8.168, 1.87, 6.625], [0.003, 1.541, 9.194], [9.794, 10.191, 6.502], [1.396, 8.366, 19.305], [7.996, 4.077, 11.275], [9.516, 5.632, 18.219], [0.265, 6.257, 5.381], [1.03, 7.616, 7.454], [5.348, 8.243, 6.006], [2.071, 10.156, 6.924], [5.714, 8.797, 8.578], [7.937, 3.423, 6.998], [9.89, 2.688, 10.157], [8.584, 0.428, 7.248], [2.799, 1.073, 10.318], [4.047, 4.0, 9.998], [1.944, 6.044, 11.231], [6.418, 3.913, 6.821], [10.377, 4.962, 6.288], [2.784, 7.264, 5.396], [4.597, 7.557, 10.439], [2.424, 7.262, 12.137], [7.949, 9.577, 10.51], [7.919, 3.508, 14.934], [0.256, 6.779, 8.619], [6.521, 4.333, 11.978], [8.509, 7.128, 11.285], [2.973, 2.084, 6.7], [9.504, 7.793, 9.003], [0.846, 8.879, 5.054], [0.938, 5.035, 12.142], [8.918, 4.305, 6.043], [10.161, 1.078, 13.209], [3.502, 0.318, 23.882], [10.121, 7.315, 22.418], [5.988, 2.066, 22.118], [8.443, 5.339, 19.887], [5.985, 5.565, 22.126], [6.262, 1.96, 17.319], [9.925, 0.46, 20.302], [7.366, 3.642, 19.39], [9.885, 3.723, 20.132], [0.759, 10.274, 17.06], [0.736, 9.064, 22.126], [0.529, 10.218, 13.105], [0.734, 5.566, 22.132], [4.63, 8.084, 15.987], [2.382, 2.259, 15.937], [2.208, 2.066, 23.51], [10.452, 9.759, 18.76], [8.75, 3.814, 23.887], [8.711, 2.071, 21.923], [8.708, 5.888, 15.496], [4.453, 0.398, 20.261], [3.464, 2.073, 21.926], [9.977, 3.574, 16.728], [10.121, 3.816, 22.415], [7.986, 6.964, 17.364], [5.413, 6.596, 14.948], [5.688, 3.672, 18.116], [8.516, 1.877, 19.804], [5.986, 9.065, 22.123], [3.142, 6.895, 16.543], [4.758, 3.853, 20.16], [3.462, 9.064, 21.93], [3.499, 3.815, 23.885], [8.708, 5.564, 21.93], [2.207, 5.564, 23.515], [0.648, 4.342, 18.459], [10.098, 7.14, 20.288], [3.451, 5.423, 19.882], [2.207, 9.064, 23.514], [2.984, 1.903, 19.89], [8.75, 0.318, 23.877], [8.748, 7.315, 23.888], [7.456, 9.064, 23.511], [4.186, 8.966, 14.249], [10.124, 0.316, 22.41], [6.309, 3.814, 23.936], [3.459, 5.564, 21.928], [7.458, 2.066, 23.507], [3.498, 7.314, 23.883], [4.874, 0.316, 22.412], [6.311, 0.317, 23.936], [1.059, 3.814, 23.942], [6.209, 4.855, 14.944], [7.456, 5.564, 23.513], [3.719, 2.435, 17.998], [10.498, 1.475, 16.563], [1.061, 0.316, 23.936], [1.058, 7.317, 23.946], [6.308, 7.316, 23.939], [1.976, 4.86, 17.022], [4.385, 9.32, 17.834], [10.132, 8.026, 13.377], [4.87, 3.815, 22.411], [8.71, 9.062, 21.928], [7.196, 6.593, 19.131], [6.671, 4.98, 16.946], [0.736, 2.067, 22.123], [4.871, 7.313, 22.412], [4.116, 5.24, 17.958], [3.464, 9.23, 19.616], [4.167, 7.327, 20.2], [1.367, 2.332, 18.005], [0.043, 9.05, 12.569], [10.376, 9.0, 11.206], [6.9, 5.61, 12.946], [1.508, 6.058, 19.346], [6.719, 10.421, 15.531], [3.069, 5.673, 17.088], [5.984, 3.368, 13.158], [8.756, 0.905, 12.39], [9.124, 1.124, 17.942], [6.666, 10.368, 17.748], [2.128, 3.783, 19.908], [0.801, 7.182, 19.658], [4.079, 8.769, 12.206], [8.939, 8.667, 17.97], [6.413, 1.395, 14.259], [10.372, 4.382, 14.28], [0.539, 2.366, 12.733], [2.563, 2.413, 17.287], [2.006, 0.236, 19.558], [7.113, 0.551, 19.664], [4.261, 1.526, 14.248], [9.115, 6.217, 13.01]]}, "structure_after_r2SCAN": {"cell_angstrom": [10.5, 10.5, 29.0], "elements": "Si Si O O Si O O Si O Si Si Si O O O O Si Si O O O O Si O O O O O Si O Si O O O O O Si O Si O Si O O O O O O O O O Si O Si Si Si Si O Si O O O O O Si Si O O O O O O Si O Hf O Hf O O O O O O O O O Hf O Hf Hf O O O O O O Hf Hf O Hf Hf O O O O O O Hf Hf O Hf Hf Hf O O Hf O Hf O O Hf O Hf O O Hf Hf O Hf O O O O O O Hf O O O O Hf O Hf O O B O O O O B O O O Ce O B Ce O Ce O O B O O O Ce", "tags": "0110000100011010001011010101101001010110101110000001011100011110110101012221211111212112122112121111211222211121222122222222121122211122112211111111111111111111111111", "positions_angstrom": [[4.136, 7.156, 6.253], [7.516, 0.324, 11.22], [7.287, 1.662, 10.272], [8.192, 3.64, 8.572], [0.783, 10.255, 5.905], [3.46, 0.611, 8.937], [5.888, 6.121, 8.472], [3.303, 2.499, 14.662], [10.328, 5.417, 7.85], [1.398, 2.364, 6.399], [1.23, 7.497, 5.824], [8.983, 3.948, 15.278], [6.317, 0.083, 12.264], [1.045, 3.868, 5.975], [3.278, 2.587, 10.462], [9.166, 0.664, 8.77], [3.33, 0.616, 7.33], [4.938, 7.411, 8.869], [4.42, 3.388, 15.466], [4.761, 0.127, 6.791], [9.575, 1.115, 14.5], [2.417, 3.53, 13.742], [5.347, 4.935, 7.45], [3.198, 0.019, 11.466], [4.253, 4.158, 8.359], [6.207, 7.705, 16.527], [7.31, 9.97, 7.006], [0.961, 6.478, 10.01], [8.935, 8.285, 10.371], [4.71, 5.647, 6.134], [8.283, 2.946, 10.029], [0.608, 2.029, 7.78], [0.932, 1.259, 5.27], [1.163, 0.874, 10.071], [3.703, 7.352, 7.812], [3.043, 5.101, 10.548], [5.804, 9.42, 7.074], [5.457, 4.202, 10.647], [0.93, 3.636, 13.132], [8.168, 1.87, 6.625], [0.002, 1.529, 9.188], [9.794, 10.191, 6.502], [0.996, 7.857, 19.119], [7.936, 3.93, 11.301], [9.147, 5.169, 18.027], [0.265, 6.257, 5.381], [1.03, 7.616, 7.454], [5.348, 8.243, 6.006], [2.071, 10.156, 6.924], [5.714, 8.797, 8.578], [7.937, 3.423, 6.998], [9.875, 2.676, 10.143], [8.584, 0.428, 7.248], [2.774, 1.034, 10.312], [4.0, 3.956, 9.97], [1.886, 5.958, 11.23], [6.418, 3.913, 6.821], [10.377, 4.962, 6.288], [2.784, 7.264, 5.396], [4.561, 7.525, 10.432], [2.361, 7.161, 12.16], [7.827, 9.464, 10.374], [7.685, 3.181, 14.727], [0.256, 6.779, 8.619], [6.421, 4.178, 11.924], [8.36, 7.019, 11.221], [2.973, 2.084, 6.7], [9.44, 7.713, 8.95], [0.846, 8.879, 5.054], [0.87, 4.905, 12.082], [8.918, 4.305, 6.043], [10.141, 0.876, 13.017], [3.034, -0.21, 23.686], [9.654, 6.788, 22.223], [5.52, 1.539, 21.923], [8.038, 4.862, 19.675], [5.518, 5.038, 21.93], [5.943, 1.548, 16.826], [9.493, -0.037, 20.093], [6.96, 3.183, 19.102], [9.467, 3.222, 19.918], [0.376, 9.831, 16.815], [0.269, 8.536, 21.931], [0.49, 9.989, 13.05], [0.267, 5.039, 21.936], [4.266, 7.653, 15.879], [2.152, 1.875, 15.691], [1.741, 1.539, 23.315], [10.157, 9.33, 18.569], [8.283, 3.287, 23.692], [8.244, 1.544, 21.727], [8.472, 5.541, 15.315], [4.04, -0.135, 20.087], [2.996, 1.546, 21.731], [9.689, 3.178, 16.509], [9.654, 3.288, 22.22], [7.685, 6.551, 17.203], [4.924, 6.206, 14.681], [5.33, 3.204, 17.773], [8.138, 1.441, 19.608], [5.519, 8.537, 21.928], [2.753, 6.457, 16.396], [4.331, 3.302, 19.959], [2.995, 8.536, 21.734], [3.032, 3.288, 23.689], [8.241, 5.037, 21.735], [1.74, 5.037, 23.32], [0.282, 3.864, 18.271], [9.69, 6.622, 20.094], [3.073, 4.892, 19.689], [1.74, 8.537, 23.318], [2.643, 1.404, 19.679], [8.283, -0.209, 23.682], [8.281, 6.788, 23.693], [6.989, 8.537, 23.316], [4.032, 8.817, 14.295], [9.657, -0.211, 22.214], [5.842, 3.287, 23.741], [2.992, 5.037, 21.733], [6.991, 1.539, 23.312], [3.031, 6.787, 23.688], [4.407, -0.211, 22.217], [5.844, -0.21, 23.741], [0.592, 3.287, 23.747], [5.941, 4.602, 14.774], [6.989, 5.037, 23.318], [3.409, 1.936, 17.782], [10.143, 1.05, 16.371], [0.594, -0.211, 23.741], [0.591, 6.79, 23.751], [5.841, 6.789, 23.744], [1.633, 4.398, 16.862], [4.073, 8.823, 17.678], [10.073, 7.777, 13.275], [4.403, 3.288, 22.216], [8.243, 8.534, 21.733], [6.867, 6.198, 18.948], [6.379, 4.628, 16.754], [0.269, 1.54, 21.928], [4.404, 6.786, 22.217], [3.783, 4.782, 17.757], [3.091, 8.707, 19.428], [3.77, 6.804, 20.008], [1.052, 1.859, 17.731], [-0.028, 8.842, 12.501], [10.248, 8.846, 11.154], [6.8, 5.457, 12.895], [1.122, 5.551, 19.196], [6.929, 10.099, 15.342], [2.712, 5.225, 16.917], [5.755, 3.235, 13.049], [8.86, 0.733, 12.058], [8.758, 0.738, 17.74], [6.473, 9.902, 17.449], [1.736, 3.256, 19.691], [0.399, 6.673, 19.479], [3.981, 8.681, 12.215], [8.581, 8.281, 17.786], [6.243, 1.185, 14.301], [10.168, 4.118, 14.093], [0.558, 2.158, 12.603], [2.265, 1.947, 17.049], [1.628, -0.256, 19.302], [6.657, 0.215, 19.338], [4.093, 1.271, 14.03], [8.988, 6.032, 12.902]]}, "run_times": ["melt and quench of 2 cells with the learned potential PET-MAD, 64 runs (166 atoms): 3,548 to 6,232 s each on 4 vCPUs (AMD EPYC, Intel Xeon).", "r²SCAN relaxation, 127 runs (166 atoms): 503 to 9,206 s each on 16 vCPUs (AMD EPYC, Intel Xeon).", "HSE06 single point, 4 runs (166 atoms): 653 to 1,732 s each on 16 vCPUs (AMD EPYC, Intel Xeon)."]}